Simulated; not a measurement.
{"formula": "TiO2", "space_group": "C2/m", "property": "point defect", "of": {"defect": "Tb on Ti's site", "site": ["Ti", "4i", 0.1007, 0, 0.2097]}, "method": {"name": "HSE06 supercell at one k-point, with the atoms held where r²SCAN left them after a search in PBEsol, and corrected for its size, with the 4f electrons of Tb held in the core, as many as Tb³⁺ has", "program": "VASP 6.6.1, with our DFT code for the band gap and the permittivities, and pydefect 0.10.1 for the correction", "known_error": "This sort of defect wasn't checked systematically, but donors' levels deeper than 0.1 eV were 0.3 eV from measured ones on average, and anion vacancies' 0.5 eV; any level at which the 4f shell of Tb gains or loses an electron is missing, and so is any charge that needs one."}, "notes": ["The 4f electrons of Tb are held in the core, so any band edge, level or trapping that they would bring is left out.", "This Tb has no valence electron left to give once the defect's charge is −1, so at +3 the further holes are on the host's atoms, some of which may have formed a new bond. Only the nearest neighbours are listed, so longer bonds may be left out.", "In such a compound of Ti, HSE06's gap may be too wide as well as too narrow, and the levels' depths err with it.", "The remaining notes are on the crystal's structure and ground state.", "In a wide-gap oxide of Ti, V, Nb, Ta, Mo or W, the gap in r²SCAN is typically 0 to 15% below the measured edge of absorption, by our tests."], "caution": "Some of these results are doubtful; see the notes after them.", "values": {"host_band_gap_eV": 4.38, "stable_charges": [3, -1], "transition_levels": [{"charges": "+3/-1", "above_valence_band_eV": 1.19, "below_conduction_band_eV": 3.19}]}, "structure": {"cell": {"a": 12.187, "b": 3.733, "c": 6.561, "beta": 107.01}, "sites": [["Ti", "4i", 0.1007, 0, 0.2097], ["Ti", "4i", 0.1944, 0, 0.7827], ["O", "4i", 0.0583, 0, 0.8705], ["O", "4i", 0.133, 0, 0.5036], ["O", "4i", 0.264, 0, 0.1531], ["O", "4i", 0.3615, 0, 0.7942]], "relaxed_in": "r²SCAN", "starting_structure": "a calculated one from the Materials Project"}, "ground_state": {"method": "r²SCAN", "program": "our DFT code", "energy_above_hull_meV_per_atom": 0, "magnetic_order": "none"}, "notes_on_the_results": {"notes": ["Charges from +3 to −1 were calculated, in a supercell of 96 atoms whose images lie 9.9 Å apart. There, at one mean-value k-point, away from Γ, VASP relaxed 21 defect structures with PBEsol, and then, with r²SCAN, the best at each charge that the defect held. A relaxation stops, often at its first step in the second functional, once it is predicted to gain under 4 meV more in the first or 8 meV in the second, and that gain is counted. One that runs out of steps may have up to 50 meV left. The size correction (after Kumagai and Oba) uses a static permittivity of 26 to 32 by axis. Of two sites it is on the one that is lowest at a charge of −1, by 0.12 eV in PBEsol. Its other charges were started only there, and on another site its levels may differ.", "VASP then ran HSE06 on five of the defect's structures and on the perfect cell, with the atoms held. Those are the states that were stable in r²SCAN or might become so, and the hybrid hasn't tested any other charge. The valence-band top is the perfect cell's highest level, moved by r²SCAN's step from its k-point to the true top, and the gap of 4.4 eV is HSE06's by our DFT code.", "As the Fermi level rises through the gap, the defect's charge goes from +3 to −1. (+3/−1) lies 1.19 eV above the valence-band top and 3.19 eV below the conduction-band bottom. It takes more than one electron at once (negative U), and there the charge +2 lies 0.38 eV higher, +1 lies 0.94 eV higher and 0 lies 0.36 eV higher.", "Counting from the valence-band top, the study from r²SCAN's energies, in the same gap, has (+3/−1) at 1.05 eV.", "At a charge of −1, it has 6 O at 2.07 to 2.35 Å, where Ti had 6 O at 1.85 to 2.13 Å. At a charge of +3, it has 6 O at 2.13 to 2.50 Å, where Ti had 6 O at 1.85 to 2.13 Å, and one O atom has moved 2.3 Å off its site.", "At a charge of +3, HSE06 leaves a force of 1.2 eV/Å, net of any in the perfect cell, on an atom, so that state might gain up to some tenths of an eV by relaxing.", "Another form of this crystal is 2 meV per atom lower, so this one may be unstable to a distortion that this supercell can't hold."]}, "run_times": {"this_property": ["Our DFT code, r²SCAN single point (12 atoms, 72 k-points): 7 s on 4 vCPUs (AMD EPYC).", "Our DFT code, HSE06 single point with band energies (12 atoms, 36 k-points, bands at 6 k-points): 52 s on 16 vCPUs (AMD EPYC).", "Our DFT code, r²SCAN single point with band energies (12 atoms, 135 k-points, bands at 4 k-points): 7 s on 4 vCPUs (AMD EPYC).", "Our DFT code, r²SCAN DFPT Γ-point phonons, permittivity and Born charges with their ground state (12 atoms, 72 k-points, further k-points of its own for the field's response): 17 s on 16 vCPUs (AMD EPYC).", "pydefect, finite-size charge corrections, 35 runs: 2 to 4 s each on 4 vCPUs, summing to 99 s.", "Its runs, timed or not, include those on the perfect crystal, and the semilocal search for the defect's structures."]}}